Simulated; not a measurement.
{"formula": "CuInSe2", "space_group": "I-42d", "property": "sound speeds, the Debye temperature, and rough estimates of the thermal conductivity", "method": {"name": "Christoffel's equation for sound, starting from the crystal as relaxed in r²SCAN+D4", "program": "dft", "run_in": "r²SCAN+D4", "by_quantity": ["Debye temperature, longitudinal speed of sound, transverse speed of sound: r²SCAN+D4, from the elastic constants"], "in_general": "The elastic constants, from strained cells in the ground state's own method, give the speeds and the Debye temperature. Cahill's model gives the conductivity of a glass, and Slack's formula a rough one for the crystal, with no scattering calculated and the anharmonicity guessed from Poisson's ratio. In our test on 51 measured crystals, with r²SCAN's elastic constants, Slack's was typically off by a factor of 2.6, either way. The ground state's own program gives the stresses. Our own scripts fit the elastic constants to them, and apply the published formulas."}, "structure": {"cell": {"a": 5.779, "c": 11.632}, "sites": [["Cu", "4a", 0, 0, 0], ["In", "4b", 0, 0, 0.5], ["Se", "8d", 0.2201, 0.25, 0.125]], "relaxed_in": "r²SCAN+D4", "starting_structure": "a measured one from the Crystallography Open Database"}, "values": {"longitudinal_sound_speed_of_a_polycrystal_in_km/s": 4.06, "shear_sound_speed_of_a_polycrystal_in_km/s": 2.01, "Debye_mean_of_the_sound_speeds_in_km/s": 2.23, "highest_sound_speed_in_any_direction_in_km/s": 4.33, "lowest_sound_speed_in_any_direction_in_km/s": 1.54, "acoustic_impedance_of_a_polycrystal_in_MRayl": 23.3, "Debye_temperature_from_the_elastic_constants_in_K": 230, "least_lattice_thermal_conductivity_at_300_K_by_Cahill's_model_in_W/(m_K)": 0.51, "lattice_thermal_conductivity_at_300_K_by_Slack's_formula_in_W/(m_K)": null}, "notes_on_the_results": {"notes": ["Sound, from the elastic constants by the DFT code's r²SCAN+D4: in a polycrystal 4.06 km/s lengthwise and 2.01 in shear, from a bulk modulus of 63.5 GPa, a shear modulus of 23.3 GPa and a density of 5.75 g/cm³. Its acoustic impedance is 23.3 MRayl.", "The three waves' speeds in km/s are 3.76, 2.41 and 2.39 along a; 3.79, 2.41 and 2.41 along c. Over all directions they range from 1.54 to 4.33.", "Debye temperature: 230 K, from a mean speed of 2.23 km/s, which is over the single crystal's directions and weights the slowest waves most.", "Cahill's model gives 0.51 W/(m K) at 300 K for the conductivity that its lattice would have as a glass, which is roughly the least that it could have.", "In r²SCAN+D4 it is a metal, whose electrons carry and scatter heat, so Slack's estimate is left out.", "A scan of these strained cells with the program dftd4 found no sharp step in D4."]}, "run_times": {"this_calculation": ["r²SCAN+D4 relaxation in a fixed cell for the elastic constants, 5 runs (8 atoms, 12×12×12 k-mesh): from 49 s (2 steps) to 6.1 min (6 steps) on 16 vCPUs, summing to 19 min.", "dftd4, D4 dispersion coefficients under strain (8 atoms): 1 s on 4 vCPUs (AMD EPYC).", "Together these used 5.0 vCPU-hours."]}}